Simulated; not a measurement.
{"formula": "Rb2PuO4", "space_group": "I4/mmm", "property": "electric field gradients and quadrupole couplings", "method": {"name": "r²SCAN+U (U = 1 eV on Pu)", "program": "dft", "known_error": "In our tests on 74 crystals, none a known magnet or with a U, 83 quadrupole couplings lay typically 10% from the measured ones, but small ones can be far off, and in four salts with nearly degenerate d orbitals Fe's Mössbauer splittings were mostly 1.6 to 3 times too large."}, "notes": ["The gradients are for atoms at rest. Vzz is the tensor's principal value of largest size. A coupling is the size of eQVzz/h, for the isotope's tabulated quadrupole moment Q (Stone, IAEA, INDC(NDS)-0833, 2021). A site's number counts its element's sites in the structure's order.", "Spin–orbit coupling is left out, which can move the gradients at and beside Pu. In our tests it moved some heavy elements' by next to nothing, and Bi's in Bi₂Se₃ by over half.", "The gradients are those of the magnetic state, whose order, uneven filling of the orbitals or slight distortion can give a site a gradient or an asymmetry that the structure's symmetry forbids. Where it makes a site's atoms differ, the largest is given. An NQR line leaves out the hyperfine field of that order, which would split it.", "The remaining notes are on the crystal's structure and ground state.", "r²SCAN+U can choose the wrong magnetic order, or give one to a crystal that really has none."], "caution": "The crystal's structure or ground state is in some doubt; see the notes after the results.", "structure": {"cell": {"a": 4.361, "c": 13.718}, "sites": [["Rb", "4e", 0, 0, 0.3509], ["Pu", "2a", 0, 0, 0], ["O", "4c", 0, 0.5, 0], ["O", "4e", 0, 0, 0.137]], "relaxed_in": "r²SCAN+U (U = 1 eV on Pu)", "starting_structure": "a calculated one from the Materials Project"}, "values": {"sites": {"Rb": {"Vzz_1e21_V_per_m2": -1.34, "asymmetry": 0.03, "Vzz_axis": "towards a neighbouring O", "isotope": "87Rb", "quadrupole_coupling_size_MHz": 4.32, "highest_NQR_line_MHz": 2.16}, "Pu": {"Vzz_1e21_V_per_m2": null}, "O1": {"Vzz_1e21_V_per_m2": -5.68, "asymmetry": 0.71, "isotope": "17O", "quadrupole_coupling_size_MHz": 3.52, "highest_NQR_line_MHz": 0.975}, "O2": {"Vzz_1e21_V_per_m2": 4.92, "asymmetry": 0.04, "isotope": "17O", "quadrupole_coupling_size_MHz": 3.04, "highest_NQR_line_MHz": 0.912}}}, "ground_state": {"method": "r²SCAN+U", "program": "dft", "energy_above_hull_meV_per_atom": 0, "magnetic_order": "antiferromagnetic"}, "notes_on_the_results": {"notes": ["In 10²¹ V/m², Vzz comes out as +66.7 (asymmetry 0.05) at Pu. That isn't given as a value, since the f shell may be partly filled, and this calculation can't be relied on for which of its orbitals are filled.", "The remaining notes are on the crystal's structure and ground state.", "The ground state's moments on plutonium are the spins alone, without the orbital moments that spin–orbit coupling brings. The real moments on plutonium, and their order, may be quite different, or they may vanish.", "An order of the f orbitals strains the crystal by up to 0.3% and shifts atoms by up to 0.03 Å, which is averaged out in the structure that is given.", "The electrons with a U may settle in several states, and this is the lowest that a search found in this cell."]}, "run_times": {"this_property": ["r²SCAN+U single point with electric field gradients (14 atoms, 144 k-points, spin-polarised): 27 s on 16 vCPUs (AMD EPYC)."]}}